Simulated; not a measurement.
{"formula": "YIrSn", "space_group": "Pnma", "property": "shifts of the vibrations at Γ with pressure", "method": {"name": "harmonic modes at Γ, from force constants by perturbation theory in r²SCAN, in cells with 2% less and more volume, with the shape and atoms relaxed", "program": "The DFT code, with our own scripts for the modes and their slopes", "known_error": "In our only test on a metal, Sb, the slope was nearly twice the measured one, while in 14 insulators without moments, half of 62 measured slopes, all under 10 cm⁻¹ per GPa, were met within 0.4."}, "notes": ["A Grüneisen parameter is −d ln ν/d ln V, and a slope is that times the frequency over the bulk modulus, both at zero pressure and 0 K.", "In our tests, two codes' Grüneisen parameters differed by up to 0.15 for lines above 170 cm⁻¹, and mostly by up to 0.4 for those from 90 to 150, and none under 90 was compared. For a line near 90 cm⁻¹ that pressure softens fast, they were −5.9 and −4.4.", "In our tests on 20 non-magnetic metals in r²SCAN, 1.5 times the k-points along each axis changed the highest line's Grüneisen parameter by 3% or less in 18, and by 10 and 14% in the other two.", "The k-points can move a metal's low modes far: in our tests a denser mesh raised one by half in one metal, and made a large imaginary one real in another.", "The values leave out spin–orbit coupling."], "caution": "Some of these results are doubtful; see the notes after them.", "structure": {"cell": {"a": 6.998, "b": 4.549, "c": 7.995}, "sites": [["Y", "4c", 0.0204, 0.25, 0.1888], ["Ir", "4c", 0.2705, 0.25, 0.8973], ["Sn", "4c", 0.1654, 0.25, 0.5739]], "relaxed_in": "r²SCAN", "starting_structure": "a calculated one from the Materials Project"}, "values": {"highest_mode_slope_cm-1_per_GPa": 3.1, "highest_mode_gruneisen_parameter": 1.98, "least_gruneisen_parameter_of_modes_from_50_cm-1": 0.8, "modes": [{"frequency_cm-1": 51, "symmetry": "Ag", "allowed_in": "Raman", "gruneisen_parameter": 0.8, "slope_cm-1_per_GPa": 0.3, "kinetic_energy_and_motion": "Ir 58%, Sn 28%"}, {"frequency_cm-1": 54, "symmetry": "B1u", "allowed_in": "infrared", "gruneisen_parameter": 1.4, "slope_cm-1_per_GPa": 0.6, "kinetic_energy_and_motion": "Ir 77%, Sn 19%"}, {"frequency_cm-1": 71, "symmetry": "Au", "allowed_in": "neither Raman nor infrared", "gruneisen_parameter": 1.9, "slope_cm-1_per_GPa": 1.1, "kinetic_energy_and_motion": "Ir 76%, Sn 24%"}, {"frequency_cm-1": 73, "symmetry": "B1g", "allowed_in": "Raman", "gruneisen_parameter": 2.9, "slope_cm-1_per_GPa": 1.7, "kinetic_energy_and_motion": "Ir 57%, Sn 27%, Y 16%"}, {"frequency_cm-1": 76, "symmetry": "Ag", "allowed_in": "Raman", "gruneisen_parameter": 2.6, "slope_cm-1_per_GPa": 1.6, "kinetic_energy_and_motion": "Ir 78%, Sn 18%"}, {"frequency_cm-1": 77, "symmetry": "B3g", "allowed_in": "Raman", "gruneisen_parameter": 2.1, "slope_cm-1_per_GPa": 1.3, "kinetic_energy_and_motion": "Ir 75%, Sn 25%"}, {"frequency_cm-1": 97, "symmetry": "B3u", "allowed_in": "infrared", "gruneisen_parameter": 1.7, "slope_cm-1_per_GPa": 1.3, "kinetic_energy_and_motion": "Ir 41%, Y 40%, Sn 19%"}, {"frequency_cm-1": 106, "symmetry": "B2g", "allowed_in": "Raman", "gruneisen_parameter": 2.2, "slope_cm-1_per_GPa": 1.9, "kinetic_energy_and_motion": "Ir 57%, Sn 23%, Y 20%"}, {"frequency_cm-1": 107, "symmetry": "B3u", "allowed_in": "infrared", "gruneisen_parameter": 3.5, "slope_cm-1_per_GPa": 3.0, "kinetic_energy_and_motion": "Y 46%, Ir 44%"}, {"frequency_cm-1": 108, "symmetry": "B2g", "allowed_in": "Raman", "gruneisen_parameter": 1.2, "slope_cm-1_per_GPa": 1.1, "kinetic_energy_and_motion": "Ir 77%, Sn 17%"}, {"frequency_cm-1": 115, "symmetry": "Ag", "allowed_in": "Raman", "gruneisen_parameter": 2.8, "slope_cm-1_per_GPa": 2.5, "kinetic_energy_and_motion": "Y 65%, Sn 18%, Ir 17%"}, {"frequency_cm-1": 117, "symmetry": "B1g", "allowed_in": "Raman", "gruneisen_parameter": 1.4, "slope_cm-1_per_GPa": 1.3, "kinetic_energy_and_motion": "Y 63%, Ir 32%"}, {"frequency_cm-1": 118, "symmetry": "B1u", "allowed_in": "infrared", "gruneisen_parameter": 2.4, "slope_cm-1_per_GPa": 2.3, "kinetic_energy_and_motion": "Sn 46%, Y 32%, Ir 22%"}, {"frequency_cm-1": 119, "symmetry": "Ag", "allowed_in": "Raman", "gruneisen_parameter": 1.6, "slope_cm-1_per_GPa": 1.5, "kinetic_energy_and_motion": "Y 62%, Sn 20%, Ir 19%"}, {"frequency_cm-1": 120, "symmetry": "B2u", "allowed_in": "infrared", "gruneisen_parameter": 3.0, "slope_cm-1_per_GPa": 2.8, "kinetic_energy_and_motion": "Y 61%, Ir 38%"}, {"frequency_cm-1": 122, "symmetry": "Au", "allowed_in": "neither Raman nor infrared", "gruneisen_parameter": 2.4, "slope_cm-1_per_GPa": 2.3, "kinetic_energy_and_motion": "Y 98%"}, {"frequency_cm-1": 132, "symmetry": "B1u", "allowed_in": "infrared", "gruneisen_parameter": 2.5, "slope_cm-1_per_GPa": 2.6, "kinetic_energy_and_motion": "Y 46%, Ir 36%, Sn 18%"}, {"frequency_cm-1": 133, "symmetry": "B3u", "allowed_in": "infrared", "gruneisen_parameter": 1.9, "slope_cm-1_per_GPa": 2.1, "kinetic_energy_and_motion": "Ir 48%, Y 45%"}, {"frequency_cm-1": 136, "symmetry": "B3g", "allowed_in": "Raman", "gruneisen_parameter": 2.0, "slope_cm-1_per_GPa": 2.2, "kinetic_energy_and_motion": "Y 95%"}, {"frequency_cm-1": 137, "symmetry": "B2g", "allowed_in": "Raman", "gruneisen_parameter": 1.8, "slope_cm-1_per_GPa": 2.0, "kinetic_energy_and_motion": "Ir 46%, Y 36%, Sn 18%"}, {"frequency_cm-1": 148, "symmetry": "B2g", "allowed_in": "Raman", "gruneisen_parameter": 2.0, "slope_cm-1_per_GPa": 2.3, "kinetic_energy_and_motion": "Sn 82%, Ir 16%"}, {"frequency_cm-1": 158, "symmetry": "B3u", "allowed_in": "infrared", "gruneisen_parameter": 1.9, "slope_cm-1_per_GPa": 2.4, "kinetic_energy_and_motion": "Sn 59%, Y 23%, Ir 18%"}, {"frequency_cm-1": 162, "symmetry": "B2g", "allowed_in": "Raman", "gruneisen_parameter": 1.6, "slope_cm-1_per_GPa": 2.1, "kinetic_energy_and_motion": "Y 92%"}, {"frequency_cm-1": 169, "symmetry": "Au", "allowed_in": "neither Raman nor infrared", "gruneisen_parameter": 1.8, "slope_cm-1_per_GPa": 2.5, "kinetic_energy_and_motion": "Sn 75%, Ir 24%"}, {"frequency_cm-1": 174, "symmetry": "B1u", "allowed_in": "infrared", "gruneisen_parameter": 2.15, "slope_cm-1_per_GPa": 3.0, "kinetic_energy_and_motion": "Y 76%, Sn 23%"}, {"frequency_cm-1": 174, "symmetry": "Ag", "allowed_in": "Raman", "gruneisen_parameter": 1.96, "slope_cm-1_per_GPa": 2.7, "kinetic_energy_and_motion": "Sn 47%, Y 44%"}, {"frequency_cm-1": 176, "symmetry": "B2u", "allowed_in": "infrared", "gruneisen_parameter": 1.61, "slope_cm-1_per_GPa": 2.2, "kinetic_energy_and_motion": "Sn 69%, Y 17%"}, {"frequency_cm-1": 177, "symmetry": "B3g", "allowed_in": "Raman", "gruneisen_parameter": 1.64, "slope_cm-1_per_GPa": 2.3, "kinetic_energy_and_motion": "Sn 72%, Ir 23%"}, {"frequency_cm-1": 178, "symmetry": "B3u", "allowed_in": "infrared", "gruneisen_parameter": 1.77, "slope_cm-1_per_GPa": 2.5, "kinetic_energy_and_motion": "Sn 75%, Y 25%"}, {"frequency_cm-1": 183, "symmetry": "Ag", "allowed_in": "Raman", "gruneisen_parameter": 1.81, "slope_cm-1_per_GPa": 2.6, "kinetic_energy_and_motion": "Sn 69%, Ir 19%"}, {"frequency_cm-1": 187, "symmetry": "B1g", "allowed_in": "Raman", "gruneisen_parameter": 1.86, "slope_cm-1_per_GPa": 2.8, "kinetic_energy_and_motion": "Sn 68%, Y 22%"}, {"frequency_cm-1": 191, "symmetry": "B1u", "allowed_in": "infrared", "gruneisen_parameter": 1.97, "slope_cm-1_per_GPa": 3.0, "kinetic_energy_and_motion": "Sn 65%, Y 19%, Ir 16%"}, {"frequency_cm-1": 196, "symmetry": "B2g", "allowed_in": "Raman", "gruneisen_parameter": 1.98, "slope_cm-1_per_GPa": 3.1, "kinetic_energy_and_motion": "Sn 55%, Y 44%"}], "bulk_modulus_GPa": 126, "percent_change_of_axes_for_1_percent_of_volume": {"a": 0.53, "b": 0.27, "c": 0.2}}, "ground_state": {"method": "r²SCAN", "program": "dft", "energy_above_hull_meV_per_atom": 0, "magnetic_order": "none"}, "notes_on_the_results": {"notes": ["If it's really a metal, free electrons largely hide the infrared lines.", "A separate calculation of its harmonic spectrum, by frozen waves, found no imaginary mode at its own wavevectors."]}, "run_times": {"this_property": ["r²SCAN relaxation in a fixed cell, 6 runs (12 atoms, 360 k-points): from 17 s (2 steps) to 29 s (4 steps) on 16 vCPUs (AMD EPYC), summing to 2.3 min.", "r²SCAN DFPT Γ-point phonons with their ground state, 3 runs (12 atoms, 360 k-points): 21 to 26 min each on 16 vCPUs (AMD EPYC), summing to 69 min.", "Together these used 19 vCPU-hours."]}}